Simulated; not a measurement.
{"material": "Pd on GaN(10-10)", "family": "contacts to nitride semiconductors", "design": {"semiconductor": "GaN", "face": "(10-10)", "contact": "Pd"}, "name": "Pd on GaN(10-10)", "semiconductor": "GaN", "semiconductor_face": "(10-10)", "contact": "Pd", "contact_structure": "fcc", "contact_space_group": "Fm-3m", "spin": "none, so any magnetic order is left out", "terminating_element": null, "segregated_element": null, "method": "Periodic cells of alternating semiconductor and contact, each with two interfaces and its own orientation of the contact, which takes the strain. The learned potential PET-MAD chose each cell's endings and arrangement. Our DFT code then relaxed all but the semiconductor's middle in r²SCAN (PAW, 480 eV). A barrier joins r²SCAN's Fermi level to the bulk's HSE06 band edges through the electrostatic potential in that middle, with spin–orbit coupling in the valence edge. It and the interface energy are means of the cell's two interfaces. The interface energy is against the bulk semiconductor and the strained contact, whose strain energy is the learned potential's, at the chemical potentials given, which are in the middle of any range that is left free, and against the pure element for any added atoms. That with no reservoir has each cell at the potentials that favour it least, of those that the two crystals allow. A relaxation has settled once its forces are under 0.12 eV/Å and the next step promises under 0.03 eV, or once they are under 0.35 eV/Å and two steps have gained under 0.03 eV.", "check_against_measurements": {"summary": "This method failed its comparison with measurements on such contacts. Against published electron barriers of 13 contacts on GaN and AlN, it was 1.16 eV off (root mean square), though studies of n-type and p-type layers differ by more than that among themselves. Within one study, the difference between two contacts was 1.00 eV off, which is worse than the 0.42 eV of predicting none. AlGaN₂, BN, most compounds and interface energies are unchecked. That comparison came before the search was made to favour stoichiometric faces, and a rerun of most of its cases was still worse than predicting none. The calculated gaps of GaN and AlN are 3.15 and 5.61 eV, against a measured 3.43 (Liu et al., MRS Proceedings) and 6.02 (Physical Review B 82, 075208, 2010). So these values are this method's, and aren't known to be a real contact's.", "properties": {}}, "notes": ["every interface is clean and at 0 K; the search lets the outer 3 to 4 Å of each crystal mix, which for a reactive metal can take up most or all of the contact, as that may be only 11 Å thick", "the search is short and can miss the lowest arrangement, and the barriers have no image lowering or band bending", "the k-mesh is shifted to leave out the zone's centre, so states at a band's very edge aren't sampled; a negative barrier means that the Fermi level lies in the band, and its size is rough", "VASP supplied the band edges' small steps from the k-mesh to the true extrema, and the spin–orbit shift", "in choosing the cells, any more or less N than a stoichiometric face has was priced at whichever end of the semiconductor's range of chemical potentials favours it least"], "caution": "Some of these results are doubtful; see the notes after them.", "electron_barrier_eV": 1.6, "hole_barrier_eV": 1.55, "hse06_band_gap_eV": 3.15, "interface_energy_J_per_m2": 0.96, "interface_energy_with_no_reservoir_J_per_m2": 1.27, "values_are": "means over the cells", "cells_without_a_result": 0, "barrier_standard_error_eV": 0.14, "barrier_standard_error_is": "from the 0.27 eV by which such a contact's cells usually scatter", "chemical_potentials_against_the_elements_eV": {"Ga": -0.65, "N": -0.65, "Pd": 0.0}, "cells": [{"contact_face": "(311)", "contact_strains_percent": [-0.1, -1.8], "area_angstrom2": 49.7, "formula": "Ga52N48Pd44", "electron_barrier_eV": 1.52, "hole_barrier_eV": 1.64, "interface_energy_J_per_m2": 0.93, "rough_electron_barriers_at_the_semiconductors_upper_and_lower_faces_from_the_field_in_its_middle_eV": [1.61, 1.42], "k_mesh": [4, 4, 1], "largest_force_eV_per_angstrom": 0.085, "relaxation_settled": true, "thickest_mixed_layer_angstrom": 2.8, "contact_atoms": 44, "contact_atoms_over_3.6_angstrom_from_the_semiconductors": 21, "structure_from_the_learned_potential": {"lattice_angstrom": [[3.188, 5.194, 0.0], [-6.377, 5.194, 0.0], [-3.59, 0.855, 36.986]], "species": ["Pd", "Pd", "Pd", "Pd", "Pd", "Pd", "Pd", "Pd", "Pd", "Pd", "Pd", "Pd", "N", "Ga", "Ga", "Ga", "Ga", "Ga", "N", "N", "N", "N", "N", "Ga", "N", "Ga", "Ga", "Ga", "Ga", "N", "Ga", "N", "N", "N", "N", "N", "Ga", "Ga", "Ga", "Ga", "N", "Ga", "N", "Ga", "N", "Ga", "N", "Ga", "N", "Ga", "N", "Ga", "N", "Ga", "N", "Ga", "N", "Ga", "N", "Ga", "N", "Ga", "N", "Ga", "N", "Ga", "N", "Ga", "N", "Ga", "N", "Ga", "N", "Ga", "N", "Ga", "N", "Ga", "N", "Ga", "N", "Ga", "N", "Ga", "N", "Ga", "N", "Ga", "Ga", "Ga", "N", "N", "N", "N", "N", "Ga", "N", "Ga", "Ga", "N", "Ga", "Ga", "N", "N", "Ga", "N", "N", "Ga", "Ga", "Ga", "Pd", "Pd", "Pd", "Pd", "Pd", "Ga", "Pd", "Pd", "Pd", "Ga", "Pd", "Pd", "Pd", "Pd", "Pd", "Pd", "Pd", "Pd", "Pd", "Pd", "Pd", "Pd", "Pd", "Pd", "Pd", "Pd", "Pd", "Pd", "Pd", "Pd", "Pd", "Pd", "Pd", "Pd"], "cartesian_positions_angstrom": [[-3.157, 4.478, -15.107], [0.865, 7.005, -15.094], [1.642, 4.432, -15.019], [-4.001, 7.046, -14.935], [-2.422, 8.967, -13.871], [-0.665, 3.734, -13.884], [-1.52, 6.207, -13.76], [0.052, 1.137, -13.75], [-3.154, 3.052, -12.887], [0.958, 5.596, -12.537], [-4.068, 5.554, -12.474], [1.607, 2.978, -12.231], [-2.198, 5.993, -11.845], [-1.013, 2.469, -11.822], [-2.195, 7.922, -11.744], [-1.625, 5.189, -10.173], [1.584, 5.158, -10.155], [-4.758, 5.223, -10.116], [-1.534, 3.24, -10.114], [1.618, 3.236, -10.061], [-1.638, 8.467, -10.008], [-0.02, 5.835, -9.251], [-0.006, 0.652, -9.24], [0.015, 7.783, -9.254], [-3.186, 5.825, -9.148], [0.039, 2.604, -9.154], [-3.214, 7.773, -9.106], [-0.007, 5.2, -7.377], [-3.191, 10.388, -7.366], [-3.183, 3.216, -7.383], [-3.189, 5.17, -7.334], [0.006, 3.242, -7.334], [-3.195, 8.438, -7.304], [1.59, 5.835, -6.458], [-4.79, 5.832, -6.438], [-1.592, 5.828, -6.439], [-1.599, 2.597, -6.44], [-1.582, 7.785, -6.434], [-4.786, 7.79, -6.406], [-1.592, 5.193, -4.596], [-1.596, 3.236, -4.603], [-4.785, 5.191, -4.595], [-1.591, 8.43, -4.6], [1.594, 5.2, -4.604], [1.592, 3.244, -4.585], [-3.188, 2.599, -3.682], [0.0, 5.836, -3.682], [-3.188, 7.792, -3.682], [-3.188, 5.836, -3.682], [0.0, 2.599, -3.682], [0.0, 0.642, -3.682], [0.0, 5.196, -1.841], [0.0, 3.239, -1.841], [-3.188, 5.196, -1.841], [-3.188, 3.239, -1.841], [0.0, 0.002, -1.841], [-3.188, 8.433, -1.841], [-1.594, 2.599, -0.92], [1.594, 5.836, -0.92], [-1.594, 7.792, -0.92], [-1.594, 5.836, -0.92], [1.594, 2.599, -0.92], [-4.783, 5.836, -0.92], [1.594, 5.196, 0.92], [1.594, 3.239, 0.92], [-1.594, 5.196, 0.92], [-1.594, 3.239, 0.92], [-4.783, 5.196, 0.92], [-1.594, 8.433, 0.92], [0.0, 2.599, 1.841], [0.0, 0.642, 1.841], [-3.188, 2.599, 1.841], [0.0, 5.836, 1.841], [-3.188, 7.792, 1.841], [-3.188, 5.836, 1.841], [0.0, 0.002, 3.682], [-3.188, 8.433, 3.682], [0.0, 5.196, 3.682], [0.0, 3.239, 3.682], [-3.188, 5.196, 3.682], [-3.188, 3.239, 3.682], [1.596, 2.6, 4.594], [-4.786, 5.838, 4.594], [-1.594, 2.601, 4.594], [1.594, 5.837, 4.599], [-1.594, 7.792, 4.598], [-1.592, 5.836, 4.606], [-4.785, 5.196, 6.425], [1.59, 5.198, 6.436], [-1.588, 5.205, 6.452], [-1.594, 3.249, 6.43], [1.597, 3.244, 6.433], [-1.595, 8.435, 6.442], [-3.204, 5.842, 7.338], [-0.007, 0.646, 7.354], [-0.002, 2.605, 7.336], [0.019, 5.846, 7.371], [0.01, 7.795, 7.348], [-3.191, 7.792, 7.349], [-0.001, 3.284, 9.147], [-3.157, 10.399, 9.188], [-3.216, 5.214, 9.189], [-3.187, 3.256, 9.188], [-3.177, 8.45, 9.205], [0.048, 5.237, 9.246], [-1.612, 5.864, 10.006], [-4.787, 5.914, 10.072], [-1.587, 7.776, 10.107], [1.584, 2.66, 10.115], [-1.563, 2.692, 10.148], [1.735, 5.669, 11.074], [-2.061, 4.669, 11.73], [-5.175, 5.661, 12.132], [0.432, 3.212, 12.236], [-1.181, 8.319, 12.438], [-0.207, 5.863, 12.702], [-3.581, 7.502, 13.368], [-1.93, 2.494, 13.441], [2.015, 4.96, 13.618], [-3.005, 5.049, 13.925], [0.418, 1.719, 14.667], [-5.234, 4.289, 14.747], [-0.444, 4.317, 14.731], [-1.263, 6.88, 14.764], [1.955, 3.593, 15.967], [1.185, 6.217, 15.927], [-2.807, 3.595, 15.958], [-3.634, 6.237, 16.01], [-6.005, 5.515, 17.142], [-0.408, 2.902, 17.148], [-1.195, 5.503, 17.164], [-2.006, 8.112, 17.172], [-4.399, 7.413, 18.385], [1.193, 4.805, 18.362], [0.41, 7.399, 18.343], [-3.581, 4.806, 18.35], [-2.777, 9.309, 19.534], [-0.397, 1.523, 19.562], [-1.174, 4.098, 19.568], [-1.973, 6.693, 19.546], [-4.354, 6.002, 20.742], [1.204, 3.381, 20.801], [0.415, 6.012, 20.755], [-3.544, 3.4, 20.729]]}, "structure_relaxed_in_r2scan": {"lattice_angstrom": [[3.188, 5.194, 0.0], [-6.377, 5.194, 0.0], [-3.583, 0.858, 37.016]], "species": ["Pd", "Pd", "Pd", "Pd", "Pd", "Pd", "Pd", "Pd", "Pd", "Pd", "Pd", "Pd", "N", "Ga", "Ga", "Ga", "Ga", "Ga", "N", "N", "N", "N", "N", "Ga", "N", "Ga", "Ga", "Ga", "Ga", "N", "Ga", "N", "N", "N", "N", "N", "Ga", "Ga", "Ga", "Ga", "N", "Ga", "N", "Ga", "N", "Ga", "N", "Ga", "N", "Ga", "N", "Ga", "N", "Ga", "N", "Ga", "N", "Ga", "N", "Ga", "N", "Ga", "N", "Ga", "N", "Ga", "N", "Ga", "N", "Ga", "N", "Ga", "N", "Ga", "N", "Ga", "N", "Ga", "N", "Ga", "N", "Ga", "N", "Ga", "N", "Ga", "N", "Ga", "Ga", "Ga", "N", "N", "N", "N", "N", "Ga", "N", "Ga", "Ga", "N", "Ga", "Ga", "N", "N", "Ga", "N", "N", "Ga", "Ga", "Ga", "Pd", "Pd", "Pd", "Pd", "Pd", "Ga", "Pd", "Pd", "Pd", "Ga", "Pd", "Pd", "Pd", "Pd", "Pd", "Pd", "Pd", "Pd", "Pd", "Pd", "Pd", "Pd", "Pd", "Pd", "Pd", "Pd", "Pd", "Pd", "Pd", "Pd", "Pd", "Pd", "Pd", "Pd"], "cartesian_positions_angstrom": [[-3.179, 4.484, -15.114], [0.853, 7.012, -15.115], [1.622, 4.446, -15.017], [-4.024, 7.057, -14.933], [-2.436, 8.98, -13.873], [-0.672, 3.754, -13.888], [-1.543, 6.222, -13.775], [0.047, 1.156, -13.733], [-3.152, 3.062, -12.918], [0.947, 5.627, -12.544], [-4.061, 5.579, -12.475], [1.619, 3.016, -12.195], [-2.177, 5.981, -11.842], [-1.021, 2.497, -11.833], [-2.168, 7.912, -11.759], [-1.621, 5.196, -10.16], [1.584, 5.158, -10.172], [-4.749, 5.224, -10.123], [-1.533, 3.248, -10.1], [1.619, 3.245, -10.026], [-1.636, 8.467, -9.999], [-0.014, 5.838, -9.242], [-0.004, 0.651, -9.242], [0.018, 7.783, -9.249], [-3.181, 5.828, -9.139], [0.037, 2.602, -9.154], [-3.21, 7.775, -9.104], [-0.003, 5.199, -7.381], [-3.189, 10.387, -7.375], [-3.182, 3.218, -7.374], [-3.188, 5.171, -7.334], [0.007, 3.242, -7.325], [-3.193, 8.44, -7.294], [1.593, 5.836, -6.457], [-4.79, 5.833, -6.437], [-1.589, 5.829, -6.436], [-1.598, 2.596, -6.439], [-1.581, 7.784, -6.434], [-4.785, 7.79, -6.406], [-1.591, 5.192, -4.597], [-1.596, 3.236, -4.598], [-4.785, 5.192, -4.598], [-1.59, 8.431, -4.595], [1.594, 5.2, -4.607], [1.592, 3.245, -4.58], [-3.188, 2.599, -3.682], [0.0, 5.836, -3.682], [-3.188, 7.792, -3.682], [-3.188, 5.836, -3.682], [0.0, 2.599, -3.682], [0.0, 0.642, -3.682], [0.0, 5.196, -1.841], [0.0, 3.239, -1.841], [-3.188, 5.196, -1.841], [-3.188, 3.239, -1.841], [0.0, 0.002, -1.841], [-3.188, 8.433, -1.841], [-1.594, 2.599, -0.92], [1.594, 5.836, -0.92], [-1.594, 7.792, -0.92], [-1.594, 5.836, -0.92], [1.594, 2.599, -0.92], [-4.783, 5.836, -0.92], [1.594, 5.196, 0.92], [1.594, 3.239, 0.92], [-1.594, 5.196, 0.92], [-1.594, 3.239, 0.92], [-4.783, 5.196, 0.92], [-1.594, 8.433, 0.92], [0.0, 2.599, 1.841], [0.0, 0.642, 1.841], [-3.188, 2.599, 1.841], [0.0, 5.836, 1.841], [-3.188, 7.792, 1.841], [-3.188, 5.836, 1.841], [0.0, 0.002, 3.682], [-3.188, 8.433, 3.682], [0.0, 5.196, 3.682], [0.0, 3.239, 3.682], [-3.188, 5.196, 3.682], [-3.188, 3.239, 3.682], [1.596, 2.597, 4.597], [-4.786, 5.836, 4.588], [-1.594, 2.598, 4.596], [1.595, 5.836, 4.592], [-1.594, 7.789, 4.601], [-1.592, 5.834, 4.599], [-4.787, 5.191, 6.427], [1.593, 5.193, 6.435], [-1.582, 5.2, 6.453], [-1.591, 3.246, 6.426], [1.6, 3.238, 6.431], [-1.594, 8.43, 6.44], [-3.2, 5.838, 7.321], [-0.004, 0.637, 7.346], [0.001, 2.594, 7.335], [0.021, 5.842, 7.359], [0.011, 7.786, 7.345], [-3.19, 7.786, 7.358], [0.008, 3.273, 9.14], [-3.184, 10.392, 9.202], [-3.216, 5.204, 9.17], [-3.18, 3.25, 9.178], [-3.179, 8.435, 9.211], [0.077, 5.231, 9.251], [-1.603, 5.847, 9.977], [-4.784, 5.891, 10.043], [-1.578, 7.758, 10.101], [1.583, 2.625, 10.122], [-1.556, 2.687, 10.143], [1.728, 5.689, 11.099], [-2.098, 4.671, 11.707], [-5.153, 5.672, 12.124], [0.413, 3.203, 12.233], [-1.206, 8.321, 12.438], [-0.228, 5.841, 12.694], [-3.597, 7.55, 13.406], [-1.958, 2.488, 13.422], [1.998, 4.986, 13.62], [-3.019, 5.075, 13.921], [0.417, 1.727, 14.661], [-5.239, 4.309, 14.75], [-0.439, 4.312, 14.724], [-1.268, 6.88, 14.757], [1.967, 3.608, 15.968], [1.201, 6.231, 15.93], [-2.799, 3.603, 15.934], [-3.634, 6.248, 16.02], [-6.001, 5.527, 17.168], [-0.393, 2.912, 17.152], [-1.186, 5.512, 17.165], [-1.986, 8.124, 17.165], [-4.394, 7.421, 18.402], [1.188, 4.816, 18.377], [0.41, 7.405, 18.346], [-3.584, 4.807, 18.356], [-2.784, 9.308, 19.543], [-0.409, 1.532, 19.582], [-1.183, 4.099, 19.576], [-1.982, 6.692, 19.548], [-4.368, 6.001, 20.755], [1.183, 3.394, 20.823], [0.391, 6.022, 20.781], [-3.548, 3.397, 20.741]]}}, {"contact_face": "(311)", "contact_strains_percent": [3.2, 1.4], "area_angstrom2": 66.2, "formula": "Ga70N65Pd53", "electron_barrier_eV": 1.55, "hole_barrier_eV": 1.6, "interface_energy_J_per_m2": 1.02, "rough_electron_barriers_at_the_semiconductors_upper_and_lower_faces_from_the_field_in_its_middle_eV": [1.37, 1.73], "k_mesh": [4, 4, 1], "largest_force_eV_per_angstrom": 0.089, "relaxation_settled": true, "thickest_mixed_layer_angstrom": 2.0, "contact_atoms": 53, "contact_atoms_over_3.6_angstrom_from_the_semiconductors": 22, "structure_from_the_learned_potential": {"lattice_angstrom": [[-6.377, 0.0, 0.0], [-3.188, -10.388, 0.0], [-4.204, -3.944, 36.105]], "species": ["Pd", "Pd", "Pd", "Pd", "Pd", "Ga", "Pd", "Pd", "Pd", "Pd", "Pd", "Pd", "Pd", "Pd", "Pd", "Ga", "Ga", "Ga", "N", "Ga", "N", "Ga", "N", "N", "Ga", "N", "N", "Ga", "N", "N", "Ga", "Ga", "Ga", "N", "Ga", "Ga", "Ga", "N", "N", "N", "N", "N", "N", "Ga", "N", "Ga", "Ga", "Ga", "Ga", "N", "Ga", "N", "Ga", "N", "Ga", "N", "Ga", "N", "Ga", "N", "Ga", "N", "Ga", "N", "Ga", "N", "Ga", "N", "Ga", "N", "Ga", "N", "Ga", "N", "Ga", "N", "Ga", "N", "Ga", "N", "Ga", "N", "Ga", "N", "Ga", "N", "Ga", "N", "Ga", "N", "Ga", "N", "Ga", "N", "Ga", "N", "Ga", "N", "Ga", "N", "Ga", "N", "Ga", "N", "Ga", "N", "Ga", "N", "Ga", "N", "Ga", "N", "Ga", "Ga", "Ga", "Ga", "N", "N", "N", "N", "N", "N", "Ga", "Ga", "N", "N", "Ga", "Ga", "Ga", "N", "Ga", "N", "Ga", "N", "Ga", "N", "N", "Ga", "N", "N", "Ga", "Ga", "N", "Ga", "Ga", "Ga", "N", "Ga", "Pd", "Pd", "Pd", "Pd", "Pd", "Pd", "Pd", "Pd", "Pd", "Ga", "Pd", "Pd", "Pd", "Pd", "Pd", "Pd", "Pd", "Pd", "Pd", "Pd", "Pd", "Pd", "Pd", "Pd", "Pd", "Pd", "Pd", "Pd", "Pd", "Pd", "Pd", "Pd", "Pd", "Pd", "Pd", "Pd", "Pd", "Pd", "Pd", "Pd"], "cartesian_positions_angstrom": [[-5.047, -0.974, -14.416], [-3.879, -9.29, -14.342], [-7.614, -5.123, -14.303], [-3.144, -3.008, -14.295], [-5.802, -7.224, -14.247], [-6.677, -2.809, -13.516], [-3.323, -6.961, -13.142], [-2.672, -0.439, -13.121], [-7.804, -9.048, -12.988], [-5.293, -4.883, -12.85], [-6.515, -0.454, -12.201], [-2.712, -4.573, -12.144], [-7.286, -6.67, -12.01], [-4.51, -2.344, -12.034], [-5.101, -8.475, -11.86], [-1.979, -2.306, -11.722], [-4.775, -5.237, -10.29], [-4.811, -0.004, -10.159], [-4.782, -7.196, -10.152], [-4.787, -10.32, -10.086], [-7.932, -7.088, -10.041], [-7.979, -5.175, -9.982], [-4.782, -1.928, -9.999], [-1.632, -1.898, -9.912], [-3.174, -7.778, -9.278], [-6.331, -4.539, -9.234], [-6.421, -9.74, -9.216], [-6.361, -7.786, -9.208], [-3.172, -9.722, -9.187], [-3.249, -4.553, -9.181], [-6.368, -2.598, -9.173], [-3.239, -2.61, -9.092], [-6.357, -5.201, -7.369], [-3.185, -7.164, -7.384], [-3.203, -0.003, -7.353], [-6.37, -0.002, -7.347], [-3.205, -5.22, -7.34], [-6.364, -7.152, -7.353], [-6.375, -1.96, -7.328], [-3.203, -1.954, -7.284], [-1.591, -4.56, -6.458], [-4.787, -9.752, -6.45], [-7.972, -9.742, -6.432], [-7.969, -7.785, -6.451], [-4.786, -4.555, -6.427], [-4.771, -7.795, -6.449], [-1.592, -2.601, -6.42], [-4.795, -2.6, -6.4], [-1.592, -5.195, -4.604], [-7.972, -7.15, -4.604], [-4.784, -5.201, -4.591], [-4.78, -7.155, -4.602], [-7.971, -10.383, -4.593], [-4.786, -1.95, -4.577], [-4.783, -10.386, -4.6], [-1.593, -1.955, -4.588], [-3.188, -7.789, -3.682], [-3.188, -9.746, -3.682], [-6.377, -7.789, -3.682], [-6.377, -9.746, -3.682], [-6.377, -2.595, -3.682], [-6.377, -4.552, -3.682], [-3.188, -2.595, -3.682], [-3.188, -4.552, -3.682], [-6.377, -5.192, -1.841], [-6.377, -7.148, -1.841], [-3.188, -5.192, -1.841], [-3.188, -7.148, -1.841], [-6.377, -10.386, -1.841], [-3.188, -1.955, -1.841], [-3.188, -10.386, -1.841], [-6.377, -1.955, -1.841], [-7.971, -7.789, -0.92], [-7.971, -9.746, -0.92], [-4.783, -7.789, -0.92], [-4.783, -9.746, -0.92], [-4.783, -2.595, -0.92], [-4.783, -4.552, -0.92], [-1.594, -2.595, -0.92], [-1.594, -4.552, -0.92], [-4.783, -5.192, 0.92], [-4.783, -7.148, 0.92], [-1.594, -5.192, 0.92], [-7.971, -7.148, 0.92], [-4.783, -10.386, 0.92], [-1.594, -1.955, 0.92], [-7.971, -10.386, 0.92], [-4.783, -1.955, 0.92], [-6.377, -7.789, 1.841], [-6.377, -9.746, 1.841], [-3.188, -7.789, 1.841], [-3.188, -9.746, 1.841], [-3.188, -2.595, 1.841], [-3.188, -4.552, 1.841], [-6.377, -2.595, 1.841], [-6.377, -4.552, 1.841], [-3.188, -5.192, 3.682], [-3.188, -7.148, 3.682], [-6.377, -5.192, 3.682], [-6.377, -7.148, 3.682], [-3.188, -10.386, 3.682], [-6.377, -1.955, 3.682], [-6.377, -10.386, 3.682], [-3.188, -1.955, 3.682], [-4.781, -7.793, 4.588], [-4.784, -9.749, 4.602], [-7.971, -7.788, 4.587], [-7.97, -9.743, 4.593], [-1.591, -2.592, 4.602], [-1.595, -4.549, 4.604], [-4.784, -2.594, 4.595], [-4.785, -4.55, 4.597], [-4.793, -5.192, 6.426], [-4.776, 0.003, 6.425], [-1.596, -0.0, 6.442], [-7.976, -5.185, 6.439], [-7.969, -7.141, 6.428], [-4.779, -7.148, 6.429], [-4.782, -1.951, 6.44], [-1.581, -1.956, 6.459], [-3.18, -9.75, 7.339], [-3.207, -4.543, 7.347], [-6.375, -7.802, 7.321], [-3.182, -7.794, 7.328], [-6.379, -4.54, 7.359], [-6.384, -9.754, 7.36], [-3.19, -2.588, 7.35], [-6.358, -2.588, 7.381], [-6.342, -0.007, 9.174], [-6.364, -7.118, 9.151], [-3.234, -5.162, 9.177], [-3.175, -7.112, 9.17], [-6.39, -5.167, 9.19], [-3.178, -1.961, 9.194], [-3.21, -0.008, 9.222], [-6.325, -1.966, 9.27], [-4.772, -9.706, 9.983], [-4.77, -7.763, 10.057], [-1.636, -4.552, 10.081], [-7.982, -9.715, 10.088], [-7.96, -7.805, 10.086], [-1.584, -2.581, 10.129], [-4.815, -4.531, 10.166], [-4.72, -2.563, 10.237], [-1.734, -5.512, 11.8], [-4.525, -10.034, 11.834], [-1.763, -1.681, 11.863], [-4.971, -5.236, 11.999], [-6.469, -7.296, 12.163], [-8.29, -9.765, 12.244], [-3.676, -7.587, 12.41], [-3.701, -1.652, 12.46], [-1.432, -3.411, 12.915], [-5.26, -3.396, 13.67], [-0.535, -1.08, 13.644], [-5.898, -9.511, 13.763], [-3.265, -5.27, 13.78], [-7.896, -7.527, 14.128], [-5.235, -7.049, 14.782], [-3.314, -9.098, 14.806], [-7.144, -5.097, 14.832], [-4.624, -0.771, 14.902], [-2.847, -2.832, 15.017], [-2.765, -6.687, 16.111], [-2.082, -0.457, 16.054], [-4.697, -4.636, 16.075], [-7.16, -8.796, 16.106], [-6.603, -2.557, 15.988], [-2.134, -4.267, 17.187], [-4.65, -8.42, 17.191], [-4.119, -2.17, 17.227], [-6.568, -6.361, 17.182], [-5.979, -0.105, 17.194], [-1.562, -1.828, 18.327], [-4.101, -5.971, 18.379], [-6.633, -10.171, 18.397], [-6.025, -3.891, 18.353], [-8.505, -8.105, 18.355], [-4.129, -9.815, 19.503], [-3.511, -3.543, 19.466], [-6.015, -7.723, 19.499], [-5.424, -1.447, 19.525], [-7.914, -5.64, 19.448], [-3.427, -7.423, 20.575], [-2.902, -1.156, 20.705], [-5.448, -5.285, 20.704], [-7.981, -9.44, 20.729], [-7.384, -3.163, 20.611]]}, "structure_relaxed_in_r2scan": {"lattice_angstrom": [[-6.377, 0.0, 0.0], [-3.188, -10.388, 0.0], [-4.238, -3.903, 36.138]], "species": ["Pd", "Pd", "Pd", "Pd", "Pd", "Ga", "Pd", "Pd", "Pd", "Pd", "Pd", "Pd", "Pd", "Pd", "Pd", "Ga", "Ga", "Ga", "N", "Ga", "N", "Ga", "N", "N", "Ga", "N", "N", "Ga", "N", "N", "Ga", "Ga", "Ga", "N", "Ga", "Ga", "Ga", "N", "N", "N", "N", "N", "N", "Ga", "N", "Ga", "Ga", "Ga", "Ga", "N", "Ga", "N", "Ga", "N", "Ga", "N", "Ga", "N", "Ga", "N", "Ga", "N", "Ga", "N", "Ga", "N", "Ga", "N", "Ga", "N", "Ga", "N", "Ga", "N", "Ga", "N", "Ga", "N", "Ga", "N", "Ga", "N", "Ga", "N", "Ga", "N", "Ga", "N", "Ga", "N", "Ga", "N", "Ga", "N", "Ga", "N", "Ga", "N", "Ga", "N", "Ga", "N", "Ga", "N", "Ga", "N", "Ga", "N", "Ga", "N", "Ga", "N", "Ga", "Ga", "Ga", "Ga", "N", "N", "N", "N", "N", "N", "Ga", "Ga", "N", "N", "Ga", "Ga", "Ga", "N", "Ga", "N", "Ga", "N", "Ga", "N", "N", "Ga", "N", "N", "Ga", "Ga", "N", "Ga", "Ga", "Ga", "N", "Ga", "Pd", "Pd", "Pd", "Pd", "Pd", "Pd", "Pd", "Pd", "Pd", "Ga", "Pd", "Pd", "Pd", "Pd", "Pd", "Pd", "Pd", "Pd", "Pd", "Pd", "Pd", "Pd", "Pd", "Pd", "Pd", "Pd", "Pd", "Pd", "Pd", "Pd", "Pd", "Pd", "Pd", "Pd", "Pd", "Pd", "Pd", "Pd", "Pd", "Pd"], "cartesian_positions_angstrom": [[-5.057, -0.986, -14.415], [-3.881, -9.306, -14.326], [-7.589, -5.17, -14.312], [-3.147, -3.023, -14.307], [-5.792, -7.274, -14.246], [-6.69, -2.866, -13.527], [-3.27, -6.945, -13.175], [-2.699, -0.426, -13.143], [-7.849, -9.104, -12.825], [-5.257, -4.918, -12.836], [-6.566, -0.516, -12.221], [-2.668, -4.56, -12.164], [-7.245, -6.684, -11.995], [-4.523, -2.365, -12.028], [-5.047, -8.422, -11.85], [-2.018, -2.279, -11.725], [-4.78, -5.214, -10.303], [-4.806, 0.035, -10.22], [-4.779, -7.166, -10.122], [-4.776, -10.304, -10.1], [-7.927, -7.069, -10.026], [-7.986, -5.16, -10.001], [-4.789, -1.89, -9.997], [-1.64, -1.889, -9.906], [-3.168, -7.767, -9.275], [-6.337, -4.524, -9.232], [-6.412, -9.728, -9.22], [-6.361, -7.778, -9.205], [-3.162, -9.709, -9.186], [-3.254, -4.538, -9.175], [-6.369, -2.583, -9.182], [-3.252, -2.593, -9.096], [-6.359, -5.194, -7.378], [-3.183, -7.154, -7.375], [-3.203, 0.004, -7.367], [-6.366, 0.004, -7.36], [-3.208, -5.211, -7.347], [-6.364, -7.144, -7.345], [-6.376, -1.951, -7.325], [-3.206, -1.945, -7.281], [-1.592, -4.555, -6.456], [-4.785, -9.748, -6.452], [-7.97, -9.737, -6.432], [-7.969, -7.782, -6.451], [-4.789, -4.551, -6.424], [-4.772, -7.792, -6.451], [-1.594, -2.596, -6.426], [-4.798, -2.596, -6.404], [-1.592, -5.194, -4.609], [-7.972, -7.148, -4.599], [-4.785, -5.201, -4.595], [-4.78, -7.154, -4.599], [-7.971, -10.382, -4.599], [-4.786, -1.949, -4.574], [-4.784, -10.385, -4.608], [-1.593, -1.954, -4.586], [-3.188, -7.789, -3.682], [-3.188, -9.746, -3.682], [-6.377, -7.789, -3.682], [-6.377, -9.746, -3.682], [-6.377, -2.595, -3.682], [-6.377, -4.552, -3.682], [-3.188, -2.595, -3.682], [-3.188, -4.552, -3.682], [-6.377, -5.192, -1.841], [-6.377, -7.148, -1.841], [-3.188, -5.192, -1.841], [-3.188, -7.148, -1.841], [-6.377, -10.386, -1.841], [-3.188, -1.955, -1.841], [-3.188, -10.386, -1.841], [-6.377, -1.955, -1.841], [-7.971, -7.789, -0.92], [-7.971, -9.746, -0.92], [-4.783, -7.789, -0.92], [-4.783, -9.746, -0.92], [-4.783, -2.595, -0.92], [-4.783, -4.552, -0.92], [-1.594, -2.595, -0.92], [-1.594, -4.552, -0.92], [-4.783, -5.192, 0.92], [-4.783, -7.148, 0.92], [-1.594, -5.192, 0.92], [-7.971, -7.148, 0.92], [-4.783, -10.386, 0.92], [-1.594, -1.955, 0.92], [-7.971, -10.386, 0.92], [-4.783, -1.955, 0.92], [-6.377, -7.789, 1.841], [-6.377, -9.746, 1.841], [-3.188, -7.789, 1.841], [-3.188, -9.746, 1.841], [-3.188, -2.595, 1.841], [-3.188, -4.552, 1.841], [-6.377, -2.595, 1.841], [-6.377, -4.552, 1.841], [-3.188, -5.192, 3.682], [-3.188, -7.148, 3.682], [-6.377, -5.192, 3.682], [-6.377, -7.148, 3.682], [-3.188, -10.386, 3.682], [-6.377, -1.955, 3.682], [-6.377, -10.386, 3.682], [-3.188, -1.955, 3.682], [-4.781, -7.795, 4.59], [-4.783, -9.749, 4.598], [-7.971, -7.789, 4.591], [-7.97, -9.743, 4.589], [-1.59, -2.594, 4.605], [-1.595, -4.55, 4.601], [-4.784, -2.596, 4.596], [-4.784, -4.551, 4.594], [-4.792, -5.195, 6.428], [-4.776, 0.001, 6.424], [-1.595, -0.003, 6.441], [-7.976, -5.189, 6.442], [-7.967, -7.145, 6.426], [-4.775, -7.151, 6.425], [-4.782, -1.954, 6.434], [-1.578, -1.959, 6.454], [-3.18, -9.749, 7.33], [-3.206, -4.547, 7.343], [-6.371, -7.805, 7.325], [-3.18, -7.795, 7.339], [-6.378, -4.543, 7.353], [-6.381, -9.754, 7.349], [-3.191, -2.594, 7.348], [-6.355, -2.593, 7.384], [-6.34, -0.009, 9.172], [-6.355, -7.123, 9.14], [-3.231, -5.168, 9.181], [-3.168, -7.118, 9.173], [-6.39, -5.174, 9.19], [-3.178, -1.963, 9.175], [-3.209, -0.013, 9.215], [-6.324, -1.966, 9.256], [-4.77, -9.721, 9.982], [-4.767, -7.772, 10.075], [-1.631, -4.552, 10.075], [-7.979, -9.714, 10.06], [-7.949, -7.809, 10.095], [-1.584, -2.581, 10.112], [-4.813, -4.537, 10.163], [-4.716, -2.565, 10.244], [-1.723, -5.49, 11.814], [-4.526, -10.076, 11.838], [-1.785, -1.704, 11.842], [-4.985, -5.251, 12.001], [-6.514, -7.31, 12.177], [-8.271, -9.707, 12.24], [-3.765, -7.623, 12.432], [-3.731, -1.66, 12.443], [-1.505, -3.382, 12.937], [-5.286, -3.408, 13.656], [-0.48, -1.094, 13.614], [-5.868, -9.492, 13.769], [-3.274, -5.294, 13.768], [-7.868, -7.478, 14.192], [-5.247, -7.049, 14.805], [-3.278, -9.088, 14.807], [-7.15, -5.057, 14.865], [-4.588, -0.765, 14.897], [-2.874, -2.856, 15.052], [-2.77, -6.673, 16.137], [-2.06, -0.466, 16.046], [-4.687, -4.632, 16.078], [-7.149, -8.801, 16.126], [-6.568, -2.525, 15.997], [-2.128, -4.255, 17.213], [-4.638, -8.426, 17.201], [-4.117, -2.156, 17.255], [-6.565, -6.346, 17.201], [-5.974, -0.095, 17.212], [-1.573, -1.825, 18.338], [-4.12, -5.973, 18.404], [-6.634, -10.165, 18.411], [-6.028, -3.882, 18.363], [-8.511, -8.099, 18.378], [-4.147, -9.82, 19.527], [-3.536, -3.549, 19.485], [-6.041, -7.724, 19.525], [-5.437, -1.449, 19.545], [-7.94, -5.633, 19.468], [-3.454, -7.416, 20.602], [-2.915, -1.18, 20.74], [-5.479, -5.274, 20.728], [-8.008, -9.432, 20.732], [-7.42, -3.16, 20.618]]}}, {"contact_face": "(100)", "contact_strains_percent": [-1.2, -5.9], "area_angstrom2": 49.7, "formula": "Ga50N48Pd47", "electron_barrier_eV": 1.7, "hole_barrier_eV": 1.46, "interface_energy_J_per_m2": 0.96, "k_mesh": [4, 4, 1], "largest_force_eV_per_angstrom": 0.054, "relaxation_settled": true, "thickest_mixed_layer_angstrom": 0.7, "contact_atoms": 47, "contact_atoms_over_3.6_angstrom_from_the_semiconductors": 27, "structure_from_the_learned_potential": {"lattice_angstrom": [[3.188, 5.194, 0.0], [-6.377, 5.194, 0.0], [-2.271, 1.125, 36.776]], "species": ["Pd", "Pd", "Pd", "Pd", "Pd", "Pd", "Pd", "Ga", "Pd", "Pd", "Pd", "Pd", "Pd", "Pd", "Ga", "Ga", "Ga", "N", "N", "N", "Ga", "N", "Ga", "Ga", "N", "N", "Ga", "N", "Ga", "Ga", "N", "N", "N", "N", "N", "Ga", "Ga", "Ga", "Ga", "N", "Ga", "N", "Ga", "N", "Ga", "N", "Ga", "N", "Ga", "N", "Ga", "N", "Ga", "N", "Ga", "N", "Ga", "N", "Ga", "N", "Ga", "N", "Ga", "N", "Ga", "N", "Ga", "N", "Ga", "N", "Ga", "N", "Ga", "N", "Ga", "N", "Ga", "N", "Ga", "N", "Ga", "N", "Ga", "N", "Ga", "N", "Ga", "Ga", "Ga", "N", "N", "N", "N", "N", "Ga", "Ga", "N", "Ga", "N", "N", "Ga", "Ga", "N", "Ga", "N", "N", "N", "Ga", "Ga", "Ga", "Pd", "Pd", "Pd", "Pd", "Pd", "Pd", "Ga", "Pd", "Pd", "Pd", "Pd", "Pd", "Pd", "Pd", "Pd", "Pd", "Pd", "Pd", "Pd", "Pd", "Pd", "Pd", "Pd", "Pd", "Pd", "Pd", "Pd", "Pd", "Pd", "Pd", "Pd", "Pd", "Pd", "Pd", "Pd"], "cartesian_positions_angstrom": [[-5.189, 6.072, -14.313], [2.049, 4.566, -14.302], [-2.941, 7.527, -14.286], [-3.81, 3.813, -14.255], [-0.214, 3.077, -14.245], [-1.574, 5.329, -14.229], [0.708, 6.804, -14.228], [-2.482, 9.337, -12.572], [0.209, 5.013, -12.249], [-3.48, 5.617, -12.199], [-0.489, 1.052, -12.167], [1.686, 2.798, -12.098], [-1.967, 3.309, -12.092], [-1.254, 7.284, -11.955], [-1.575, 5.259, -10.146], [1.586, 5.182, -10.098], [-4.76, 5.18, -10.07], [-1.6, 8.422, -10.086], [1.602, 3.243, -10.059], [-1.612, 3.316, -10.042], [-0.011, 2.598, -9.25], [0.009, 0.642, -9.2], [-3.184, 7.785, -9.205], [0.004, 7.808, -9.197], [-3.178, 5.847, -9.17], [0.015, 5.863, -9.171], [-0.003, 5.183, -7.346], [-0.006, 3.228, -7.371], [-3.189, 10.383, -7.34], [-3.18, 5.186, -7.333], [-3.188, 8.432, -7.348], [-3.191, 3.239, -7.337], [1.594, 5.831, -6.434], [-4.783, 5.835, -6.434], [-1.59, 5.835, -6.427], [-4.788, 7.792, -6.446], [-1.592, 2.594, -6.44], [-1.596, 7.791, -6.433], [-1.593, 5.192, -4.592], [-1.593, 3.237, -4.596], [-4.783, 5.195, -4.594], [-1.595, 8.434, -4.592], [1.594, 5.192, -4.595], [1.592, 3.237, -4.6], [-3.188, 2.599, -3.682], [0.0, 5.836, -3.682], [-3.188, 7.792, -3.682], [-3.188, 5.836, -3.682], [0.0, 2.599, -3.682], [0.0, 0.642, -3.682], [0.0, 5.196, -1.841], [0.0, 3.239, -1.841], [-3.188, 5.196, -1.841], [-3.188, 3.239, -1.841], [0.0, 0.002, -1.841], [-3.188, 8.433, -1.841], [-1.594, 2.599, -0.92], [1.594, 5.836, -0.92], [-1.594, 7.792, -0.92], [-1.594, 5.836, -0.92], [1.594, 2.599, -0.92], [-4.783, 5.836, -0.92], [1.594, 5.196, 0.92], [1.594, 3.239, 0.92], [-1.594, 5.196, 0.92], [-1.594, 3.239, 0.92], [-4.783, 5.196, 0.92], [-1.594, 8.433, 0.92], [0.0, 2.599, 1.841], [0.0, 0.642, 1.841], [-3.188, 2.599, 1.841], [0.0, 5.836, 1.841], [-3.188, 7.792, 1.841], [-3.188, 5.836, 1.841], [0.0, 0.002, 3.682], [-3.188, 8.433, 3.682], [0.0, 5.196, 3.682], [0.0, 3.239, 3.682], [-3.188, 5.196, 3.682], [-3.188, 3.239, 3.682], [1.594, 2.601, 4.595], [-4.784, 5.84, 4.592], [-1.594, 2.598, 4.596], [1.592, 5.836, 4.599], [-1.593, 7.791, 4.592], [-1.594, 5.836, 4.596], [-4.784, 5.201, 6.434], [-1.592, 5.198, 6.441], [1.59, 5.202, 6.447], [-1.589, 8.44, 6.427], [-1.594, 3.242, 6.434], [1.595, 3.246, 6.434], [-3.191, 5.846, 7.337], [0.0, 0.651, 7.349], [-3.179, 7.794, 7.333], [0.001, 2.602, 7.341], [-0.005, 5.835, 7.371], [-0.001, 7.79, 7.346], [-3.17, 3.281, 9.171], [-3.176, 8.459, 9.17], [-3.184, 5.225, 9.198], [-3.184, 10.396, 9.206], [0.012, 3.254, 9.2], [-0.011, 5.21, 9.25], [-1.612, 5.93, 10.043], [1.603, 5.856, 10.06], [-4.788, 5.84, 10.088], [-4.757, 7.794, 10.072], [-1.6, 2.601, 10.098], [-1.572, 7.872, 10.145], [-4.436, 4.702, 11.952], [-1.96, 5.918, 12.093], [1.684, 5.408, 12.096], [-0.486, 3.662, 12.165], [-3.474, 8.23, 12.197], [0.212, 7.624, 12.248], [0.71, 1.558, 12.567], [-2.474, 4.22, 14.227], [-1.568, 7.935, 14.228], [-0.206, 5.684, 14.245], [-3.807, 6.421, 14.251], [-2.936, 10.135, 14.282], [-1.134, 1.981, 14.3], [1.193, 3.486, 14.311], [1.621, 5.334, 16.344], [0.244, 7.557, 16.331], [-4.286, 4.586, 16.311], [0.724, 1.616, 16.34], [-0.654, 3.84, 16.329], [-2.006, 6.064, 16.318], [-3.37, 8.29, 16.341], [-1.107, 1.989, 18.388], [-2.476, 4.212, 18.381], [-3.832, 6.438, 18.383], [1.177, 3.472, 18.39], [-0.199, 5.698, 18.391], [-1.561, 7.923, 18.392], [-2.918, 10.149, 18.386], [-0.658, 3.85, 20.432], [-2.035, 6.073, 20.445], [-3.373, 8.298, 20.459], [1.634, 5.326, 20.433], [0.256, 7.552, 20.447], [-4.284, 4.581, 20.454], [0.731, 1.613, 20.432]]}, "structure_relaxed_in_r2scan": {"lattice_angstrom": [[3.188, 5.194, 0.0], [-6.377, 5.194, 0.0], [-2.269, 1.121, 36.799]], "species": ["Pd", "Pd", "Pd", "Pd", "Pd", "Pd", "Pd", "Ga", "Pd", "Pd", "Pd", "Pd", "Pd", "Pd", "Ga", "Ga", "Ga", "N", "N", "N", "Ga", "N", "Ga", "Ga", "N", "N", "Ga", "N", "Ga", "Ga", "N", "N", "N", "N", "N", "Ga", "Ga", "Ga", "Ga", "N", "Ga", "N", "Ga", "N", "Ga", "N", "Ga", "N", "Ga", "N", "Ga", "N", "Ga", "N", "Ga", "N", "Ga", "N", "Ga", "N", "Ga", "N", "Ga", "N", "Ga", "N", "Ga", "N", "Ga", "N", "Ga", "N", "Ga", "N", "Ga", "N", "Ga", "N", "Ga", "N", "Ga", "N", "Ga", "N", "Ga", "N", "Ga", "Ga", "Ga", "N", "N", "N", "N", "N", "Ga", "Ga", "N", "Ga", "N", "N", "Ga", "Ga", "N", "Ga", "N", "N", "N", "Ga", "Ga", "Ga", "Pd", "Pd", "Pd", "Pd", "Pd", "Pd", "Ga", "Pd", "Pd", "Pd", "Pd", "Pd", "Pd", "Pd", "Pd", "Pd", "Pd", "Pd", "Pd", "Pd", "Pd", "Pd", "Pd", "Pd", "Pd", "Pd", "Pd", "Pd", "Pd", "Pd", "Pd", "Pd", "Pd", "Pd", "Pd"], "cartesian_positions_angstrom": [[-5.197, 6.093, -14.332], [2.033, 4.583, -14.321], [-2.953, 7.54, -14.292], [-3.815, 3.816, -14.263], [-0.223, 3.089, -14.229], [-1.588, 5.35, -14.211], [0.708, 6.829, -14.191], [-2.493, 9.367, -12.609], [0.212, 5.017, -12.262], [-3.535, 5.629, -12.218], [-0.496, 1.078, -12.166], [1.728, 2.842, -12.066], [-1.974, 3.365, -12.066], [-1.29, 7.288, -11.944], [-1.573, 5.26, -10.153], [1.589, 5.188, -10.107], [-4.759, 5.165, -10.088], [-1.594, 8.407, -10.078], [1.602, 3.263, -10.028], [-1.606, 3.322, -10.02], [-0.006, 2.599, -9.24], [0.016, 0.643, -9.201], [-3.183, 7.78, -9.202], [0.007, 7.806, -9.194], [-3.18, 5.84, -9.168], [0.016, 5.863, -9.168], [-0.001, 5.177, -7.348], [-0.004, 3.225, -7.362], [-3.186, 10.378, -7.347], [-3.179, 5.181, -7.335], [-3.185, 8.429, -7.346], [-3.188, 3.236, -7.332], [1.596, 5.828, -6.438], [-4.781, 5.833, -6.437], [-1.588, 5.832, -6.429], [-4.785, 7.789, -6.444], [-1.591, 2.591, -6.437], [-1.593, 7.787, -6.432], [-1.593, 5.191, -4.593], [-1.593, 3.236, -4.595], [-4.783, 5.194, -4.596], [-1.595, 8.433, -4.592], [1.595, 5.192, -4.597], [1.593, 3.237, -4.599], [-3.188, 2.599, -3.682], [0.0, 5.836, -3.682], [-3.188, 7.792, -3.682], [-3.188, 5.836, -3.682], [0.0, 2.599, -3.682], [0.0, 0.642, -3.682], [0.0, 5.196, -1.841], [0.0, 3.239, -1.841], [-3.188, 5.196, -1.841], [-3.188, 3.239, -1.841], [0.0, 0.002, -1.841], [-3.188, 8.433, -1.841], [-1.594, 2.599, -0.92], [1.594, 5.836, -0.92], [-1.594, 7.792, -0.92], [-1.594, 5.836, -0.92], [1.594, 2.599, -0.92], [-4.783, 5.836, -0.92], [1.594, 5.196, 0.92], [1.594, 3.239, 0.92], [-1.594, 5.196, 0.92], [-1.594, 3.239, 0.92], [-4.783, 5.196, 0.92], [-1.594, 8.433, 0.92], [0.0, 2.599, 1.841], [0.0, 0.642, 1.841], [-3.188, 2.599, 1.841], [0.0, 5.836, 1.841], [-3.188, 7.792, 1.841], [-3.188, 5.836, 1.841], [0.0, 0.002, 3.682], [-3.188, 8.433, 3.682], [0.0, 5.196, 3.682], [0.0, 3.239, 3.682], [-3.188, 5.196, 3.682], [-3.188, 3.239, 3.682], [1.594, 2.598, 4.596], [-4.783, 5.837, 4.591], [-1.594, 2.596, 4.597], [1.593, 5.835, 4.597], [-1.593, 7.789, 4.594], [-1.593, 5.834, 4.594], [-4.779, 5.193, 6.431], [-1.589, 5.19, 6.437], [1.594, 5.194, 6.443], [-1.585, 8.431, 6.429], [-1.59, 3.233, 6.437], [1.599, 3.238, 6.436], [-3.186, 5.835, 7.331], [0.006, 0.641, 7.342], [-3.176, 7.78, 7.333], [0.005, 2.59, 7.345], [-0.001, 5.825, 7.36], [0.002, 7.776, 7.349], [-3.167, 3.268, 9.17], [-3.173, 8.44, 9.164], [-3.176, 5.212, 9.194], [-3.179, 10.38, 9.198], [0.022, 3.243, 9.196], [-0.0, 5.199, 9.239], [-1.601, 5.919, 10.021], [1.61, 5.86, 10.026], [-4.778, 5.814, 10.074], [-4.753, 7.767, 10.081], [-1.59, 2.594, 10.108], [-1.569, 7.861, 10.153], [-4.477, 4.704, 11.942], [-1.974, 5.981, 12.068], [1.715, 5.45, 12.07], [-0.506, 3.686, 12.173], [-3.54, 8.242, 12.21], [0.212, 7.63, 12.259], [0.693, 1.587, 12.6], [-2.476, 4.244, 14.198], [-1.587, 7.947, 14.212], [-0.212, 5.696, 14.225], [-3.814, 6.422, 14.252], [-2.946, 10.15, 14.284], [-1.151, 1.998, 14.318], [1.187, 3.509, 14.328], [1.612, 5.344, 16.354], [0.233, 7.563, 16.328], [-4.282, 4.594, 16.309], [0.726, 1.629, 16.345], [-0.671, 3.858, 16.336], [-2.011, 6.079, 16.317], [-3.362, 8.307, 16.341], [-1.105, 2.003, 18.394], [-2.488, 4.216, 18.396], [-3.832, 6.447, 18.39], [1.181, 3.488, 18.391], [-0.206, 5.711, 18.405], [-1.57, 7.931, 18.398], [-2.914, 10.159, 18.398], [-0.659, 3.858, 20.44], [-2.046, 6.078, 20.472], [-3.369, 8.305, 20.477], [1.636, 5.338, 20.446], [0.238, 7.566, 20.464], [-4.284, 4.597, 20.482], [0.733, 1.625, 20.444]]}}, {"contact_face": "(111)", "contact_strains_percent": [-0.1, -6.0], "area_angstrom2": 49.7, "formula": "Ga50N48Pd46", "electron_barrier_eV": 1.65, "hole_barrier_eV": 1.5, "interface_energy_J_per_m2": 0.92, "k_mesh": [6, 4, 1], "largest_force_eV_per_angstrom": 0.055, "relaxation_settled": true, "thickest_mixed_layer_angstrom": 0.8, "contact_atoms": 46, "contact_atoms_over_3.6_angstrom_from_the_semiconductors": 24, "structure_from_the_learned_potential": {"lattice_angstrom": [[0.0, 5.194, 0.0], [-9.565, 0.0, 0.0], [-2.012, -1.256, 36.306]], "species": ["Pd", "Pd", "Pd", "Pd", "Pd", "Pd", "Pd", "Pd", "Ga", "Pd", "Pd", "Pd", "Pd", "Pd", "Pd", "Pd", "Ga", "Ga", "Ga", "N", "N", "N", "Ga", "N", "Ga", "Ga", "N", "N", "N", "Ga", "Ga", "Ga", "N", "N", "N", "N", "N", "Ga", "Ga", "Ga", "Ga", "N", "Ga", "N", "Ga", "N", "Ga", "N", "Ga", "N", "Ga", "N", "Ga", "N", "Ga", "N", "Ga", "N", "Ga", "N", "Ga", "N", "Ga", "N", "Ga", "N", "Ga", "N", "Ga", "N", "Ga", "N", "Ga", "N", "Ga", "N", "Ga", "N", "Ga", "N", "Ga", "N", "Ga", "N", "Ga", "N", "Ga", "N", "Ga", "Ga", "Ga", "N", "N", "N", "N", "N", "Ga", "Ga", "Ga", "N", "N", "N", "Ga", "Ga", "N", "Ga", "N", "N", "N", "Ga", "Ga", "Ga", "Pd", "Pd", "Pd", "Pd", "Pd", "Pd", "Pd", "Ga", "Pd", "Pd", "Pd", "Pd", "Pd", "Pd", "Pd", "Pd", "Pd", "Pd", "Pd", "Pd", "Pd", "Pd", "Pd", "Pd", "Pd", "Pd", "Pd", "Pd", "Pd", "Pd", "Pd", "Pd"], "cartesian_positions_angstrom": [[-0.905, 0.861, -14.724], [-3.262, 4.754, -14.699], [-5.664, 0.871, -14.701], [-8.064, 2.154, -14.69], [-8.058, 4.746, -14.672], [-0.912, 3.466, -14.656], [-5.715, 3.447, -14.576], [-3.327, 2.176, -14.515], [-9.563, 2.138, -12.65], [-4.787, 4.84, -12.485], [-7.162, 0.836, -12.356], [-2.401, 0.789, -12.339], [-9.562, 4.863, -12.326], [-7.378, 3.37, -12.133], [-2.172, 3.324, -12.107], [-4.767, 2.308, -11.973], [-7.97, 5.221, -10.101], [-1.596, 5.222, -10.09], [-4.784, 5.166, -10.078], [-7.931, 3.288, -10.074], [-4.784, 3.192, -10.058], [-1.636, 3.29, -10.053], [-9.562, 2.63, -9.269], [-9.564, 0.684, -9.198], [-6.377, 2.576, -9.194], [-3.193, 2.575, -9.185], [-6.37, 0.634, -9.169], [-3.2, 0.634, -9.164], [0.001, 3.244, -7.39], [-9.564, 5.2, -7.354], [-6.379, 5.18, -7.332], [-3.188, 5.179, -7.328], [-6.375, 3.229, -7.342], [-3.192, 3.23, -7.337], [-1.59, 0.642, -6.434], [-7.976, 0.642, -6.434], [-4.784, 0.634, -6.425], [-7.979, 2.6, -6.447], [-1.585, 2.599, -6.447], [-4.784, 2.589, -6.427], [-4.783, -0.003, -4.589], [-4.783, 3.238, -4.59], [-1.592, 0.0, -4.595], [-1.592, 3.238, -4.601], [-7.972, 0.0, -4.595], [-7.974, 3.238, -4.601], [-6.377, 2.599, -3.682], [-6.377, 0.642, -3.682], [-3.188, 2.599, -3.682], [-3.188, 0.642, -3.682], [0.0, 2.599, -3.682], [0.0, 0.642, -3.682], [-3.188, 0.002, -1.841], [-3.188, 3.239, -1.841], [0.0, 0.002, -1.841], [0.0, 3.239, -1.841], [-6.377, 0.002, -1.841], [-6.377, 3.239, -1.841], [-4.783, 2.599, -0.92], [-4.783, 0.642, -0.92], [-1.594, 2.599, -0.92], [-1.594, 0.642, -0.92], [-7.971, 2.599, -0.92], [-7.971, 0.642, -0.92], [-1.594, 0.002, 0.92], [-1.594, 3.239, 0.92], [-7.971, 0.002, 0.92], [-7.971, 3.239, 0.92], [-4.783, 0.002, 0.92], [-4.783, 3.239, 0.92], [-3.188, 2.599, 1.841], [-3.188, 0.642, 1.841], [0.0, 2.599, 1.841], [0.0, 0.642, 1.841], [-6.377, 2.599, 1.841], [-6.377, 0.642, 1.841], [0.0, 0.002, 3.682], [0.0, 3.239, 3.682], [-6.377, 0.002, 3.682], [-6.377, 3.239, 3.682], [-3.188, 0.002, 3.682], [-3.188, 3.239, 3.682], [-1.593, 2.597, 4.589], [-1.594, 0.643, 4.589], [-7.969, 2.6, 4.595], [-7.969, 0.644, 4.601], [-4.784, 2.6, 4.595], [-4.786, 0.644, 4.601], [-1.592, 5.193, 6.428], [-7.963, 5.204, 6.447], [-4.791, 5.203, 6.447], [-1.592, 3.238, 6.425], [-7.967, 3.247, 6.434], [-4.787, 3.247, 6.433], [-3.185, 0.642, 7.338], [-0.002, 0.642, 7.343], [-3.188, 2.592, 7.328], [-9.563, 2.592, 7.333], [-6.377, 2.613, 7.353], [-6.378, 0.657, 7.39], [-3.176, 3.245, 9.162], [-0.008, 3.246, 9.169], [-3.182, 5.186, 9.188], [-9.565, 5.187, 9.196], [-6.378, 3.296, 9.195], [-6.379, 5.242, 9.27], [-4.741, 0.71, 10.055], [-1.593, 0.609, 10.063], [-8.012, 0.707, 10.075], [-1.594, 2.584, 10.077], [-4.78, 2.642, 10.086], [-7.97, 2.641, 10.098], [-1.602, 4.911, 11.976], [-4.205, 0.74, 12.104], [-8.56, 0.782, 12.135], [-6.38, 2.281, 12.321], [-3.975, 3.399, 12.334], [-8.783, 3.44, 12.346], [-1.597, 2.247, 12.482], [-6.378, 4.749, 12.645], [-3.064, 4.803, 14.511], [-0.676, 0.882, 14.59], [-5.476, 0.895, 14.657], [-7.895, 2.177, 14.673], [-7.89, 4.778, 14.679], [-0.724, 3.499, 14.679], [-3.126, 2.185, 14.703], [-5.484, 3.483, 14.716], [-2.247, 3.493, 16.977], [-2.236, 0.89, 16.959], [-9.418, 2.184, 16.988], [-7.027, 3.487, 17.012], [-9.421, 4.784, 16.987], [-7.017, 0.892, 16.996], [-4.636, 2.186, 17.031], [-4.615, 4.792, 16.961], [-1.384, 2.195, 19.307], [-1.38, 4.793, 19.285], [-8.545, 0.893, 19.305], [-6.173, 2.19, 19.362], [-8.554, 3.485, 19.318], [-6.151, 4.796, 19.306], [-3.784, 0.901, 19.332], [-3.773, 3.496, 19.282]]}, "structure_relaxed_in_r2scan": {"lattice_angstrom": [[0.0, 5.194, 0.0], [-9.565, 0.0, 0.0], [-1.944, -1.251, 36.312]], "species": ["Pd", "Pd", "Pd", "Pd", "Pd", "Pd", "Pd", "Pd", "Ga", "Pd", "Pd", "Pd", "Pd", "Pd", "Pd", "Pd", "Ga", "Ga", "Ga", "N", "N", "N", "Ga", "N", "Ga", "Ga", "N", "N", "N", "Ga", "Ga", "Ga", "N", "N", "N", "N", "N", "Ga", "Ga", "Ga", "Ga", "N", "Ga", "N", "Ga", "N", "Ga", "N", "Ga", "N", "Ga", "N", "Ga", "N", "Ga", "N", "Ga", "N", "Ga", "N", "Ga", "N", "Ga", "N", "Ga", "N", "Ga", "N", "Ga", "N", "Ga", "N", "Ga", "N", "Ga", "N", "Ga", "N", "Ga", "N", "Ga", "N", "Ga", "N", "Ga", "N", "Ga", "N", "Ga", "Ga", "Ga", "N", "N", "N", "N", "N", "Ga", "Ga", "Ga", "N", "N", "N", "Ga", "Ga", "N", "Ga", "N", "N", "N", "Ga", "Ga", "Ga", "Pd", "Pd", "Pd", "Pd", "Pd", "Pd", "Pd", "Ga", "Pd", "Pd", "Pd", "Pd", "Pd", "Pd", "Pd", "Pd", "Pd", "Pd", "Pd", "Pd", "Pd", "Pd", "Pd", "Pd", "Pd", "Pd", "Pd", "Pd", "Pd", "Pd", "Pd", "Pd"], "cartesian_positions_angstrom": [[-0.918, 0.864, -14.738], [-3.272, 4.753, -14.7], [-5.663, 0.877, -14.699], [-8.06, 2.157, -14.705], [-8.07, 4.752, -14.685], [-0.921, 3.473, -14.674], [-5.72, 3.45, -14.559], [-3.329, 2.176, -14.499], [-9.561, 2.155, -12.702], [-4.78, 4.821, -12.484], [-7.15, 0.819, -12.379], [-2.399, 0.786, -12.347], [-9.552, 4.892, -12.339], [-7.384, 3.356, -12.134], [-2.155, 3.328, -12.112], [-4.766, 2.282, -11.947], [-7.962, 5.219, -10.115], [-1.597, 5.216, -10.093], [-4.78, 5.191, -10.083], [-7.936, 3.294, -10.057], [-4.781, 3.224, -10.052], [-1.628, 3.294, -10.039], [-9.562, 2.631, -9.262], [-9.56, 0.684, -9.2], [-6.375, 2.59, -9.196], [-3.192, 2.59, -9.187], [-6.37, 0.646, -9.165], [-3.194, 0.646, -9.157], [0.002, 3.246, -7.382], [-9.563, 5.199, -7.36], [-6.378, 5.182, -7.335], [-3.187, 5.181, -7.329], [-6.374, 3.234, -7.338], [-3.192, 3.234, -7.332], [-1.587, 0.643, -6.435], [-7.975, 0.643, -6.435], [-4.784, 0.637, -6.424], [-7.977, 2.6, -6.447], [-1.586, 2.6, -6.446], [-4.784, 2.591, -6.427], [-4.783, -0.003, -4.591], [-4.783, 3.238, -4.589], [-1.592, 0.0, -4.597], [-1.592, 3.238, -4.6], [-7.973, 0.0, -4.598], [-7.973, 3.238, -4.601], [-6.377, 2.599, -3.682], [-6.377, 0.642, -3.682], [-3.188, 2.599, -3.682], [-3.188, 0.642, -3.682], [0.0, 2.599, -3.682], [0.0, 0.642, -3.682], [-3.188, 0.002, -1.841], [-3.188, 3.239, -1.841], [0.0, 0.002, -1.841], [0.0, 3.239, -1.841], [-6.377, 0.002, -1.841], [-6.377, 3.239, -1.841], [-4.783, 2.599, -0.92], [-4.783, 0.642, -0.92], [-1.594, 2.599, -0.92], [-1.594, 0.642, -0.92], [-7.971, 2.599, -0.92], [-7.971, 0.642, -0.92], [-1.594, 0.002, 0.92], [-1.594, 3.239, 0.92], [-7.971, 0.002, 0.92], [-7.971, 3.239, 0.92], [-4.783, 0.002, 0.92], [-4.783, 3.239, 0.92], [-3.188, 2.599, 1.841], [-3.188, 0.642, 1.841], [0.0, 2.599, 1.841], [0.0, 0.642, 1.841], [-6.377, 2.599, 1.841], [-6.377, 0.642, 1.841], [0.0, 0.002, 3.682], [0.0, 3.239, 3.682], [-6.377, 0.002, 3.682], [-6.377, 3.239, 3.682], [-3.188, 0.002, 3.682], [-3.188, 3.239, 3.682], [-1.594, 2.596, 4.59], [-1.594, 0.642, 4.588], [-7.969, 2.599, 4.598], [-7.969, 0.643, 4.6], [-4.785, 2.598, 4.598], [-4.785, 0.643, 4.6], [-1.594, 5.193, 6.426], [-7.966, 5.202, 6.447], [-4.791, 5.202, 6.446], [-1.594, 3.239, 6.422], [-7.968, 3.245, 6.434], [-4.79, 3.245, 6.434], [-3.186, 0.643, 7.332], [-0.005, 0.643, 7.337], [-3.19, 2.59, 7.328], [-9.565, 2.591, 7.334], [-6.379, 2.608, 7.359], [-6.379, 0.654, 7.381], [-3.182, 3.252, 9.156], [-0.009, 3.253, 9.162], [-3.186, 5.195, 9.187], [-9.569, 5.197, 9.196], [-6.382, 3.29, 9.198], [-6.383, 5.236, 9.261], [-4.751, 0.705, 10.04], [-1.598, 0.637, 10.054], [-8.009, 0.707, 10.056], [-1.597, 2.604, 10.083], [-4.78, 2.628, 10.093], [-7.98, 2.63, 10.109], [-1.615, 4.877, 11.948], [-4.24, 0.728, 12.112], [-8.567, 0.768, 12.139], [-6.404, 2.307, 12.336], [-3.986, 3.388, 12.346], [-8.809, 3.424, 12.359], [-1.617, 2.218, 12.482], [-6.399, 4.762, 12.699], [-3.078, 4.803, 14.494], [-0.689, 0.884, 14.583], [-5.489, 0.908, 14.671], [-7.903, 2.189, 14.687], [-7.914, 4.787, 14.69], [-0.741, 3.505, 14.672], [-3.132, 2.183, 14.706], [-5.486, 3.491, 14.728], [-2.245, 3.498, 16.972], [-2.232, 0.893, 16.954], [-9.416, 2.191, 16.988], [-7.02, 3.495, 17.025], [-9.416, 4.79, 16.991], [-7.011, 0.9, 17.004], [-4.631, 2.191, 17.037], [-4.609, 4.798, 16.966], [-1.354, 2.202, 19.305], [-1.35, 4.8, 19.278], [-8.51, 0.903, 19.308], [-6.14, 2.196, 19.38], [-8.521, 3.494, 19.326], [-6.118, 4.8, 19.313], [-3.752, 0.904, 19.327], [-3.742, 3.498, 19.284]]}}], "notes_on_the_results": {"notes": ["in 2 of its 4 cells the two crystals have mixed, so the interface isn't abrupt: the barrier there is that of the mixed layer found, and not of the contact's own crystal and face, and the interface energy includes the heat of that reaction, as far as this thin cell and short search let it go", "the search could add or remove atoms at the chemical potentials given, as if from a reservoir, and the interface energy includes what that gained; had the two crystals been their only source, with pure elements left over, the same cells would give 1.27 J/m², or less if those elements reacted in turn"]}, "run_times": ["structure search with the learned potential PET-MAD, 5 runs (142 to 188 atoms): 542 to 1,069 s each on 16 vCPUs (AMD EPYC, Intel Xeon).", "r²SCAN relaxation in our DFT code, 4 runs (144 to 188 atoms): 124 to 308 s each on 16 vCPUs (AMD EPYC, Intel Xeon).", "r²SCAN single point in our DFT code (144 atoms): 627 s on 16 vCPUs (AMD EPYC).", "r²SCAN single point in our DFT code, 3 runs (144 to 188 atoms): 280 to 562 s each on 16 vCPUs (AMD EPYC)."]}